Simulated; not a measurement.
{"formula": "As2Se3", "space_group": "Pnma", "property": "point defect", "of": {"defect": "Ge on As's site", "site": ["As", "4c", 0.0521, 0.25, 0.1738]}, "method": {"name": "HSE06 supercell at one k-point, with the atoms held where r²SCAN+rVV10 left them after a search in PBEsol, and corrected for its size", "program": "VASP 6.6.1, with our DFT code for the band gap and the permittivities, and pydefect 0.10.1 for the correction", "known_error": "Twenty donors' levels were 0.13 eV from measured ones on average, but the eight deeper than 0.1 eV were 0.3 off and the worst 1.2."}, "notes": ["Only the nearest neighbours are listed, so longer bonds may be left out."], "caution": "Some of these results are doubtful; see the notes after them.", "values": {"host_band_gap_eV": 1.28, "stable_charges": [1, -1], "transition_levels": [{"charges": "+1/-1", "above_valence_band_eV": 0.56, "below_conduction_band_eV": 0.72}]}, "structure": {"cell": {"a": 11.735, "b": 3.711, "c": 11.447}, "sites": [["As", "4c", 0.0521, 0.25, 0.1738], ["As", "4c", 0.3696, 0.25, 0.9599], ["Se", "4c", 0.0564, 0.25, 0.6239], ["Se", "4c", 0.2081, 0.25, 0.313], ["Se", "4c", 0.3675, 0.25, 0.5557]], "relaxed_in": "r²SCAN+rVV10", "starting_structure": "a calculated one from the Open Quantum Materials Database"}, "ground_state": {"method": "r²SCAN+rVV10", "program": "our DFT code", "energy_above_hull_meV_per_atom": 34, "magnetic_order": "none"}, "notes_on_the_results": {"notes": ["The perfect crystal gains by a distortion that a defect or a carrier set off in another calculation, so it is probably unstable at 0 K, and these numbers are for the undistorted form.", "Charges from +1 to −1 were calculated, in a supercell of 60 atoms whose images lie 11.1 Å apart. There, at one mean-value k-point, away from Γ, VASP relaxed eight defect structures with PBEsol, and then, with r²SCAN+rVV10, the best at each charge that the defect held. A relaxation stops, often at its first step in the second functional, once it is predicted to gain under 4 meV more in the first or 8 meV in the second, and that gain is counted. One that runs out of steps may have up to 50 meV left. The size correction (after Kumagai and Oba) uses a static permittivity of 10 to over 200 by axis. Of two sites it is on the one that is lowest at a charge of −1, by 0.13 eV in PBEsol. Its other charges were started only there, and on another site its levels may differ.", "VASP then ran HSE06 on three of the defect's structures and on the perfect cell, with the atoms held. Those are the states that were stable in r²SCAN or might become so, and the hybrid hasn't tested any other charge. The valence-band top is the perfect cell's highest level, moved by r²SCAN's step from its k-point to the true top, and the gap of 1.3 eV is HSE06's by our DFT code.", "As the Fermi level rises through the gap, the defect's charge goes from +1 to −1. (+1/−1) lies 0.56 eV above the valence-band top and 0.72 eV below the conduction-band bottom. It takes more than one electron at once (negative U), and there the charge 0 lies 0.36 eV higher.", "Counting from the valence-band top, the study from r²SCAN+rVV10's energies, in the same gap, has (+1/−1) at 0.43 eV.", "At a charge of −1, it has 3 Se at 2.60 Å, where As had 3 Se at 2.43 to 2.48 Å. At a charge of +1, it has 4 Se at 2.34 to 2.46 Å, where As had 3 Se at 2.43 to 2.48 Å, and lies 0.7 Å off the site, and one Se atom has moved 0.8 Å towards the defect's site.", "The remaining notes are on the crystal's structure and ground state.", "The crystal lies 34 meV per atom above another structure of this formula, a measured one (COD 9011471) in space group P2_1/c, whose strongest bonds, judged by their lengths, form layers.", "At its size, the gap in r²SCAN+rVV10 is typically 20 to 40% too narrow, by our tests, and can be under half the real one."]}, "run_times": {"this_property": ["Our DFT code, r²SCAN single point, 2 runs (20 atoms): 15 s (16 k-points) and 38 s (90 k-points) on 4 vCPUs (AMD EPYC).", "Our DFT code, r²SCAN single point with band energies, 3 runs (20 atoms, 48 k-points): from 15 s (bands at 15 k-points) to 61 s (bands at 89 k-points) on 16 vCPUs, summing to 93 s.", "Our DFT code, r²SCAN single point with band energies (20 atoms, 48 k-points, bands at 4 k-points): 29 s on 4 vCPUs (AMD EPYC).", "Our DFT code, HSE06 single point with band energies (20 atoms, 32 k-points, bands at 4 k-points): 4.0 min on 32 vCPUs (AMD EPYC).", "Our DFT code, r²SCAN DFPT Γ-point phonons, permittivity and Born charges with their ground state (20 atoms, 48 k-points, 400-point k-mesh for the field's response in a reduced basis): 48 min on 16 vCPUs (AMD EPYC).", "Our DFT code, r²SCAN DFPT permittivity and Born charges with their ground state (20 atoms, 180 k-points, further k-points of its own for the field's response): 6.8 min on 16 vCPUs (AMD EPYC).", "Our DFT code, r²SCAN DFPT Γ-point phonons with their ground state (20 atoms, 180 k-points): 4.2 min on 16 vCPUs (AMD EPYC).", "pydefect, finite-size charge corrections, 9 runs: 2 to 3 s each on 4 vCPUs (Intel Xeon), summing to 22 s.", "Its runs, timed or not, include those on the perfect crystal, and the semilocal search for the defect's structures."]}}